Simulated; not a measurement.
{"formula": "SrLa3MgAlO8", "space_group": "Amm2", "property": "band gap", "method": {"name": "HSE06, without phonons or spin–orbit coupling, but for the values that name the coupling", "program": "dft"}, "notes": ["HSE06's band edges were sought on its k-mesh, at points where the ground state's bands lie at or near their edges, and where its own levels pointed to a narrower gap. So a place that symmetry doesn't fix is usually taken from those bands, and is only rough.", "Coordinates of k are in the reciprocal axes of the conventional cell."], "values": {"band_gap_eV": 4.17, "gap_type": "indirect", "valence_top_at": "near k = (0.22, 0.17, 0)", "conduction_bottom_at": "zone-boundary point k = (0, 0, 1)", "least_direct_gap_eV": 4.26, "least_direct_gap_at": "zone-boundary point k = (0, 0, 1)", "band_gap_with_spin_orbit_eV": 4.16}, "structure": {"cell": {"a": 5.396, "b": 5.415, "c": 12.601}, "sites": [["Sr", "2a", 0, 0, 0], ["La", "2a", 0, 0, 0.2799], ["La", "2b", 0.5, 0, 0.5041], ["La", "2b", 0.5, 0, 0.7825], ["Mg", "2b", 0.5, 0, 0.1374], ["Al", "2a", 0, 0, 0.6434], ["O", "2a", 0, 0, 0.4734], ["O", "2a", 0, 0, 0.8037], ["O", "2b", 0.5, 0, 0.3171], ["O", "2b", 0.5, 0, 0.968], ["O", "8f", 0.2435, 0.2397, 0.6443]], "relaxed_in": "r²SCAN", "starting_structure": "a calculated one from the Materials Project"}, "ground_state": {"method": "r²SCAN", "program": "dft", "energy_above_hull_meV_per_atom": 5, "band_gap_eV": 3.2, "magnetic_order": "none"}, "notes_on_the_results": {"notes": ["The gap with spin–orbit coupling is HSE06's, less the 0.01 eV that the coupling takes from the gap in r²SCAN on this structure."], "on_the_method": {"known_error": "In our tests on crystals other than halides to which it gave 4 to 6 eV, HSE06 missed 14 measured band gaps by 0.4 eV on average, nearly always too narrow, and 28 edges of absorption by as much, either way."}}, "run_times": {"this_property": ["HSE06 single point with band energies (14 atoms, 36 k-points, bands at 4 k-points): 28 s on 16 vCPUs (AMD EPYC).", "r²SCAN+SOC single point with band energies (14 atoms, 75 k-points, with a search for the band edges over many further k-points): 50 s on 16 vCPUs (AMD EPYC).", "Together these used 21 vCPU-minutes.", "Of these, the runs added for a study of the band edges with spin–orbit coupling (methods run: r²SCAN+SOC) used 13 vCPU-minutes.", "A calculation may also rest on runs that weren't added for it."]}}